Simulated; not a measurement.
{"material": "A free film of tetragonal (P4₂/nmc) Hf0.5Zr0.5O2 with (112) faces, 8 layers of cations thick, at its crystal's own lattice, with 1 × (HCl taken up) on each face of the cell", "series": ["A free film of tetragonal (P4₂/nmc) Hf0.5Zr0.5O2 with (112) faces, 8 layers of cations thick, at its crystal's own lattice, with both faces ended alike. What changes is the ending.", "A free film of a compound in the phase tetragonal (P4₂/nmc) with (112) faces, 8 layers of cations thick, at its crystal's own lattice, with 1 × (HCl taken up) on each face of the cell. What changes is the compound.", "A free film of Hf0.5Zr0.5O2 with faces that come from the fluorite cube's {110}, 8 layers of cations thick, at its crystal's own lattice, with 1 × (HCl taken up) on each face of the cell. What changes is the phase and its face.", "A free film of tetragonal (P4₂/nmc) Hf0.5Zr0.5O2 with (112) faces, 8 layers of cations thick, at its crystal's own lattice, with n × (HCl taken up) on each face of the cell. What changes is the number n."], "method": "Plane-wave PAW DFT in VASP 6.6.1, with static nuclei and a 600 eV cutoff, on a neutral periodic film of Hf8Zr8O32Cl2H2 with 14 Å of vacuum and a dipole correction. It was cut from the crystal's r²SCAN+rVV10 structure (indexed on a cell of 3.580, 3.580 and 5.181 Å at 90.0°, 90.0° and 90.0°), with a face of 5.062 × 7.243 Å at 90.0°. Hf and Zr fill alternate planes, which cross the film. Energies are on a 2×1 k-mesh that is shifted off Γ. Levels are on a 2×2 one with Γ, which can miss a band's edge, and so are HSE06's energies, as differences from r²SCAN+rVV10's. One-shot HSE06 is HSE06's energy and levels on r²SCAN+rVV10's orbitals, without self-consistency. There is no vibrational energy, substrate or electrode. The learned potential PET-MAD, with an electrostatic term of ours, relaxed 423 arrangements of a face on 1 cut of the crystal, with the inside held, and then 64 whole films. It also relaxed 17 starts made from the forms that like films take at another thickness or strain, in a smaller cell or in a like compound, or from its own with Hf and Zr exchanged. This film comes from such a start. With steps from PET-MAD, r²SCAN+rVV10 relaxed 8 structures, and this is the lowest that keeps the phase. The others ended +0.02, -0.43, -0.44, -0.45, +0.61, -1.07 and -1.10 eV from it. One that only DFT keeps may have little or no barrier against leaving its phase. No larger cell was searched, and no other phase unless this film or a like one fell into it. Every atom was free, with no symmetry. The other functionals' values are single points on that structure and on its crystal's. By our own marks, a film keeps its phase if at most a twentieth of its middle layers' bonds break, as few are new, and as vectors they lie within 0.3 Å of the crystal's on average, and keep 40% of the differences between their lengths. A bond that moves by over 1.2 Å counts as broken.", "known_errors": ["We have no measured energy for this sort of ending.", "The crystals' ionisation energies in HSE06, one-shot or self-consistent, against 9 from photoemission on oxides and GaN: 7% off on average (our mark is 10%), and 3 are too large in size; the changes between them are 71% off (mark 50%), and 24 of 27 go the right way. This missed our marks.", "A search with twice the effort, from another seed, found a lower form, by over 0.02 J/m², in 3 of 34 films with an ending or moved ions that keep their phase. The largest gain was 0.09 J/m², or 8% of their mean surface energy.", "The records give the forms so found, but a film with no such start may have missed as much.", "With hydrogen on the faces, the levels depend on which of several nearly tied arrangements is lowest. In 33 of our first 94 watered films with several forms, those within 0.1 eV of each other differed by over 0.5 eV in the vacuum's step, and by up to 1.9 eV, or 30% of an ionisation energy.", "In PBEsol, Quantum ESPRESSO's energies for each area differ from VASP's by 1.1% on average, in 82 of our bare films.", "On average over the 306 of our bare Hf0.5Zr0.5O2 films that had both, one-shot HSE06 differs from self-consistent HSE06 by 0.2% in the energy for each area, +0.05 eV (+0.6%) in the ionisation energy and +0.13 eV (+2.4%) in the gap."], "doubts": ["Some of these results are doubtful; see the notes after them."], "thickness_at_the_crystal's_density_nm": 1.45, "r²SCAN+rVV10_phase": "Of the 96 bonds that its middle has as cut, it has broken 2, and it has made 0 new. As vectors they lie 0.20 Å from the crystal's, and have 95% of the differences between their lengths. The coordination there is 6.7. So it keeps its phase. It is only metastable, as another film that was found lies 1.10 eV a cell (69 meV per cation) lower in r²SCAN+rVV10, at the same lattice. Of the 96 bonds that that one's middle has as cut, it has broken 12, and it has made 0 new. As vectors they lie 0.52 Å from the crystal's, and have 120% of the differences between their lengths. The coordination there is 6.8. So it has left its phase, as it was cut. Of the compound's crystals that we calculated, each turned and strained to fit, the nearest to its middle is polar orthorhombic (Pca2₁), with the atoms a root-mean-square 0.07 Å off, and the next is tetragonal (P4₂/nmc), at 0.40 Å.", "energies": {"about": "The film's energy over that of its crystal and the gases, for the area of its two faces, so it's their mean. The cell takes up 2 HCl, as free molecules at 0 K.", "surface_energy_J_per_m2": {"r²SCAN+rVV10": 0.793, "r²SCAN": 0.59, "PBEsol": 0.553, "LDA": 0.702, "one-shot HSE06": 0.477, "spread_as_percent_of_the_main_value": 40}, "the_compound's_usual_phase": "monoclinic (P2₁/c)", "the_film's_energy_over_that_phase's_crystal_and_the_gases_meV_per_cation": {"r²SCAN+rVV10": 321.8, "r²SCAN": 283.0, "PBEsol": 265.0, "LDA": 285.4, "one-shot HSE06": 262.4}, "its_own_crystal's_part_of_that_meV_per_cation": {"r²SCAN+rVV10": 94.9, "r²SCAN": 114.1, "PBEsol": 106.6, "LDA": 84.7, "one-shot HSE06": 125.9}, "coverage": "2.73 × (HCl taken up) per nm²", "energy_of_the_change_from_the_bare_film_eV": {"for": "each (HCl taken up)", "r²SCAN+rVV10": -2.245, "r²SCAN": -2.139, "PBEsol": -1.976, "LDA": -2.137, "one-shot HSE06": -2.092, "methods_agree_on_the_sign": "yes"}}, "r²SCAN+rVV10_stress": {"about": "The film's stress beyond its crystal's, as the mean of its two faces. It's positive where a face would shrink, and x is along the cell's first axis.", "surface_stress_N_per_m": {"xx": -1.56, "yy": 2.16, "xy": 0.64}}, "levels_eV": {"the_top's_vacuum_over_the_bottom's": {"r²SCAN+rVV10": -0.14, "r²SCAN": -0.14, "PBEsol": -0.13, "LDA": -0.14}, "about_the_edges": "Against the vacuum beside each face. The film's own edges are its last filled and first empty levels, wherever in the film they lie. The crystal's edges are those of the bulk, placed by the mean potential at the middle layers' cations, so they leave out surface states and confinement.", "the_film's_own_edges": {"r²SCAN+rVV10": {"top": {"ionisation_energy": 8.31, "electron_affinity": 3.89}, "bottom": {"ionisation_energy": 8.45, "electron_affinity": 4.03}, "gap": 4.42}, "one-shot HSE06": {"top": {"ionisation_energy": 9.05, "electron_affinity": 3.38}, "bottom": {"ionisation_energy": 9.19, "electron_affinity": 3.52}, "gap": 5.67}}, "the_crystal's_edges": {"r²SCAN+rVV10": {"top": {"ionisation_energy": 8.82, "electron_affinity": 4.0}, "bottom": {"ionisation_energy": 8.96, "electron_affinity": 4.14}, "gap": 4.82}, "one-shot HSE06": {"top": {"ionisation_energy": 9.52, "electron_affinity": 3.49}, "bottom": {"ionisation_energy": 9.66, "electron_affinity": 3.63}, "gap": 6.04}}}, "r²SCAN+rVV10_structure": {"about": "Coordinations are Hoppe's effective ones, with their weighted bond lengths. An anion's charge is Bader's, with its hydrogens'. A face's anions are those down to 1.2 Å under its outer layer of cations.", "space_group_within_0.05_A": "P1", "its_cut_leaves_two_like_faces": true, "the_crystal": {"coordination": 6.7, "bond_A": 2.15, "bader_charge_e": 2.68, "anions": ["8 O on 4 cations at 2.22 Å, -1.34 e"]}, "layers_of_cations_from_the_top": {"coordination": [5.6, 6.1, 7.1, 6.5, 6.5, 6.8, 6.0, 5.6], "bond_A": [2.123, 2.107, 2.175, 2.139, 2.142, 2.16, 2.106, 2.124], "bader_charge_e": [2.62, 2.65, 2.69, 2.68, 2.68, 2.69, 2.65, 2.62]}, "spacings_between_them_A": [1.684, 1.852, 1.817, 1.804, 1.812, 1.89, 1.669], "their_changes_from_the_crystal's_percent": [-7.0, 2.3, 0.4, -0.3, 0.1, 4.4, -7.8], "each_face's_anions_and_any_foreign_ones_inside": {"top": ["1 Cl on 1 cation at 2.41 Å, -0.66 e", "3 O on 3 cations at 2.09 Å, -1.30 e", "1 OH on 1 cation at 1.90 Å, -0.60 e"], "bottom": ["1 Cl on 1 cation at 2.40 Å, -0.65 e", "3 O on 3 cations at 2.09 Å, -1.30 e", "1 OH on 1 cation at 1.92 Å, -0.61 e"]}, "cell_A": [[5.062, 0.0, 0.0], [0.0, 7.243, 0.0], [0.0, 0.0, 31.2]], "fractional_positions": {"H": "0.8801 0.9708 0.7752; 0.6337 0.7216 0.2304", "Cl": "0.8653 0.2888 0.7684; 0.6022 0.0307 0.2248", "O": "0.9028 0.8700 0.7555; 0.2948 0.5823 0.7078; 0.2415 0.0769 0.6946; 0.8190 0.5741 0.6936; 0.7679 0.8790 0.6548; 0.7908 0.2814 0.6473; 0.2944 0.3554 0.6420; 0.2745 0.8047 0.6385; 0.7304 0.5950 0.5940; 0.2170 0.0901 0.5918; 0.7217 0.0505 0.5818; 0.2076 0.5598 0.5763; 0.7388 0.3455 0.5349; 0.2446 0.8468 0.5337; 0.2401 0.2951 0.5242; 0.7477 0.7911 0.5239; 0.2602 0.5932 0.4755; 0.7464 0.0891 0.4753; 0.2491 0.0333 0.4656; 0.7651 0.5422 0.4634; 0.3033 0.3213 0.4250; 0.7784 0.8388 0.4172; 0.2840 0.7966 0.4070; 0.7766 0.2798 0.4044; 0.2385 0.0853 0.3606; 0.2037 0.5225 0.3575; 0.7083 0.5996 0.3518; 0.7441 0.0058 0.3415; 0.2643 0.8073 0.3047; 0.6844 0.3081 0.3043; 0.2066 0.2976 0.2910; 0.6238 0.6172 0.2494", "Hf": "0.0491 0.8133 0.7009; 0.4832 0.0793 0.6412; 0.9908 0.3264 0.5870; 0.4886 0.5693 0.5300; 0.9996 0.8100 0.4723; 0.5007 0.0594 0.4136; 0.9695 0.2942 0.3470; 0.4456 0.5341 0.3000", "Zr": "0.0626 0.3504 0.6994; 0.5323 0.5851 0.6512; 0.9963 0.8241 0.5867; 0.4928 0.0722 0.5272; 0.0066 0.3132 0.4692; 0.5067 0.5584 0.4118; 0.0172 0.8022 0.3572; 0.4511 0.0722 0.2972"}}, "notes_on_the_results": {"doubts": ["Any faces with which it leaves its phase are passed over, so its faces needn't be those that it has at other thicknesses.", "No barrier towards the lower film was calculated, so this one may only rest on a shoulder on the way there.", "The bare film leaves this phase, so the energy of the change from it includes that, and is only rough. "]}, "run_times": ["a crystal's r²SCAN+rVV10 relaxation in VASP, with steps from PET-MAD, 5 runs (12 to 24 atoms): 246 to 776 s each on 16 vCPUs (AMD EPYC, Intel Xeon).", "a search of the faces with the learned potential PET-MAD, 5 runs (48 to 52 atoms): 271 to 572 s each on 16 vCPUs (AMD EPYC, Intel Xeon).", "a film's r²SCAN+rVV10 relaxation in VASP, with steps from PET-MAD, 25 runs (48 to 52 atoms): 244 to 2,304 s each on 16 vCPUs (AMD EPYC, Intel Xeon).", "relaxations with the learned potential PET-MAD, 7 runs (48 to 52 atoms): 49 to 135 s each on 8 vCPUs (AMD EPYC, Intel Xeon).", "a film's single points in VASP, in r²SCAN+rVV10, r²SCAN, PBEsol and the LDA, with Bader's charges by critic2, 2 runs (48 to 52 atoms): 567 to 1,221 s each on 16 vCPUs (AMD EPYC).", "a film's one-shot HSE06 single point in VASP, after one in r²SCAN+rVV10, 2 runs (48 to 52 atoms): 950 to 973 s each on 16 vCPUs (AMD EPYC, Intel Xeon).", "a crystal's single points in VASP, in r²SCAN+rVV10, r²SCAN, PBEsol and the LDA, with Bader's charges by critic2 (12 atoms): 160 s on 8 vCPUs (Intel Xeon).", "a crystal's one-shot HSE06 single point in VASP, after one in r²SCAN+rVV10, 3 runs (12 atoms): 203 to 254 s each on 8 vCPUs (AMD EPYC).", "a crystal's single points in VASP, in r²SCAN+rVV10, r²SCAN, PBEsol and the LDA, with Bader's charges by critic2, 2 runs (12 atoms): 192 to 322 s each on 16 vCPUs (AMD EPYC).", "a film's HSE06 single point in VASP, after one in r²SCAN+rVV10 (48 atoms): 4,397 s on 32 vCPUs (AMD EPYC).", "a crystal's HSE06 single point in VASP, after one in r²SCAN+rVV10 (12 atoms): 899 s on 32 vCPUs (AMD EPYC).", "a molecule's r²SCAN+rVV10 relaxation in VASP, and its single points in the other functionals (2 atoms): 239 s on 16 vCPUs (AMD EPYC)."]}